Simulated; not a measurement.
{"formula": "CaAuO2", "space_group": "C2/m", "property": "band gap", "method": {"name": "HSE06, without phonons or spin–orbit coupling, but for the values that name the coupling", "program": "dft", "known_error": "In our one test on a compound with trivalent Cu, Ag or Au, the mixed-valent AgO, HSE06's gap was a few tenths of an eV narrower than the measured one, though it often overstates other metals' gaps between d levels."}, "notes": ["HSE06's band edges were sought on its k-mesh, at points where the ground state's bands lie at or near their edges, and where its own levels pointed to a narrower gap. So a place that symmetry doesn't fix is usually taken from those bands, and is only rough.", "The change that spin–orbit coupling makes to the gap is from HSE06 made self-consistent with it.", "Coordinates of k are in the reciprocal axes of the conventional cell."], "values": {"band_gap_eV": 2.27, "gap_type": "indirect", "valence_top_at": "near k = (0.12, 0.61, −0.46)", "conduction_bottom_at": "zone-boundary point k = (0.5, 0.5, 0.5)", "least_direct_gap_eV": 2.45, "least_direct_gap_at": "near k = (0.38, 0.55, −0.45)", "band_gap_with_spin_orbit_eV": 2.23, "least_direct_gap_with_spin_orbit_eV": 2.37}, "structure": {"cell": {"a": 6.838, "b": 9.552, "c": 3.443, "beta": 89.82}, "sites": [["Ca", "4e", 0.25, 0.25, 0], ["Au", "2c", 0, 0, 0.5], ["Au", "2d", 0, 0.5, 0.5], ["O", "4h", 0, 0.213, 0.5], ["O", "4i", 0.2497, 0, 0.8154]], "relaxed_in": "r²SCAN", "starting_structure": "a calculated one from the Alexandria database"}, "ground_state": {"method": "r²SCAN", "program": "dft", "energy_above_hull_meV_per_atom": 84, "band_gap_eV": 1.59, "band_gap_with_spin_orbit_eV": 1.55, "magnetic_order": "none"}, "notes_on_the_results": {"notes": ["In hindsight, the test on AgO probably shows no error of HSE06's."]}, "run_times": {"this_property": ["HSE06 single point with band energies, 2 runs (8 atoms): 10 s (45 k-points, bands at 3 k-points) and 14 s (96 k-points, bands at 5 k-points) on 16 vCPUs (AMD EPYC).", "HSE06+SOC single point with band energies (8 atoms, 45 k-points, bands at 3 k-points): 40 s on 16 vCPUs (AMD EPYC).", "Together these used 17 vCPU-minutes."]}}